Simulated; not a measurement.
{"formula": "ScCoNiAl", "space_group": "F-43m", "property": "plasma frequency and Fermi velocity", "method": {"name": "r²SCAN", "program": "Our DFT code and BoltzTraP2 26.3.1", "known_error": "In our tests on 28 metals, its plasma frequencies missed the measured ones by 13% in the median and were mostly too high, most of all in the magnets Fe and FeSn, at 1.7 and 2.6 times the measured."}, "notes": ["BoltzTraP2 interpolated the bands from 189 irreducible k-points. The sums over the Fermi surface are at 300 K, without spin–orbit coupling, averaged over magnetic domains. The plasma frequency is Drude's, unscreened. All electrons are taken to have one mean free path λ, which isn't calculated. Correlations that make electrons heavier are left out.", "These are the figures of the magnetic order that is given, and can change much with that order.", "The remaining notes are on the crystal's structure and ground state.", "r²SCAN can give a metal moments that are too large, or that the real one lacks, and can choose the wrong order."], "caution": "The crystal's structure or ground state is in some doubt; see the notes after the results.", "values": {"plasma_frequency_eV": 4.04, "rms_fermi_velocity_1e5_m_per_s": 4.7, "resistivity_times_mean_free_path_1e-16_ohm_m2": 15.2}, "structure": {"cell": {"a": 6.014}, "sites": [["Sc", "4a", 0, 0, 0], ["Co", "4c", 0.25, 0.25, 0.25], ["Ni", "4d", 0.75, 0.75, 0.75], ["Al", "4b", 0.5, 0.5, 0.5]], "relaxed_in": "r²SCAN", "starting_structure": "a calculated one from the Open Quantum Materials Database"}, "ground_state": {"method": "r²SCAN", "program": "our DFT code", "energy_above_hull_meV_per_atom": 0, "magnetic_order": "antiferromagnetic", "kind_of_order_is_decided_in_this_method": false}, "repeats": [{"of": "a sum over the Fermi surface", "report": ["Fermi surface at 300 K, on the structure that our DFT code relaxed, by BoltzTraP2 on VASP's bands in r²SCAN without spin–orbit coupling, averaged over magnetic domains.", "The plasma frequency is 4.04 eV in all directions. The root-mean-square velocity is 4.72 × 10⁵ m/s. On its own k-mesh and at 300 K, this sum has 0.38 states per eV and atom at the Fermi level.", "With one mean free path for all electrons, the resistivity times that path is 15.2 × 10⁻¹⁶ Ω m² in all directions.", "Each run chooses its own uniform k-mesh, which here has 1,936 points, so part of any difference from another run may be the mesh's."], "run_times": {"this_calculation": ["BoltzTraP2, band interpolation and Boltzmann transport, 2 runs (8 atoms, 10 bands): 8 s (75 irreducible k-points) and 9 s (189 irreducible k-points) on 4 vCPUs (AMD EPYC)."]}}], "notes_on_the_results": {"notes": ["On their own k-mesh, these sums have 0.38 states per eV and atom at the Fermi level.", "The remaining notes are on the crystal's structure and ground state.", "The magnetic order is undecided, since the lowest states are too close to rank with confidence."]}, "run_times": {"this_property": ["Our DFT code, r²SCAN single point with band energies, 3 runs (8 atoms, 2,048 k-points, spin-polarised): from 27 s (bands at 75 k-points) to 51 s (bands at 320 k-points) on 16 vCPUs (AMD EPYC), summing to 2.1 min.", "BoltzTraP2, band interpolation and Boltzmann transport, 2 runs (8 atoms, 10 bands): 7 s (75 irreducible k-points) and 8 s (189 irreducible k-points) on 4 vCPUs (AMD EPYC).", "Together these used 35 vCPU-minutes."]}}